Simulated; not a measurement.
{"formula": "Ca2Rh4IrB4", "space_group": "Fmmm", "property": "Mössbauer parameters", "of": {"nucleus": "193Ir"}, "method": {"name": "r²SCAN", "program": "dft", "known_error": "These runs use's own PAW data, which differ from the ground state's."}, "notes": ["Spin–orbit coupling is left out, which can move the gradients at and beside Ir. In our tests it moved some heavy elements' by next to nothing, and Bi's in Bi₂Se₃ by over half."], "values": {"sites": {"Ir": {"isomer_shift_mm_per_s": 0.65, "quadrupole_splitting_mm_per_s": 4.03, "Vzz_1e21_V_per_m2": 25.7, "asymmetry": 0.33, "Vzz_axis": "along a"}}}, "structure": {"cell": {"a": 5.455, "b": 9.808, "c": 11.197}, "sites": [["Ca", "8i", 0, 0, 0.3576], ["Rh", "8e", 0.25, 0.25, 0], ["Rh", "8f", 0.25, 0.25, 0.25], ["Ir", "4a", 0, 0, 0], ["B", "16m", 0, 0.1586, 0.1313]], "relaxed_in": "r²SCAN", "starting_structure": "a calculated one from the Open Quantum Materials Database"}, "ground_state": {"method": "r²SCAN", "program": "dft", "energy_above_hull_meV_per_atom": 6, "magnetic_order": "none"}, "notes_on_the_results": {"notes": ["The parameters are for atoms at rest. Velocities are for the γ ray of 73 keV. The splitting has the sign of eQVzz, for the ground level's tabulated quadrupole moment Q of +751 mb (Stone, IAEA, INDC(NDS)-0833, 2021).", "By Löwdin's projections in the DFT code, Ir's d orbitals hold 7.86 electrons, and dxy + dx²−y² − (dxz + dyz)/2 − dz² is −0.36, with z along the axis of Vzz. These counts move charge from anions to cations, so they compare only between sites with like neighbours, and to about 0.03 electron. A positive imbalance makes Vzz more positive, but uneven p orbitals, which aren't counted, often outweigh it.", "The isomer shift is against Ir metal, from the density at the nucleus by a straight line that is fitted to the measured shifts of 7 sites. So few sites make the known error itself unsure, and five of them are complex ions, which we calculated in salts of our own choice."]}, "run_times": {"this_property": ["r²SCAN single point with electric field gradients (11 atoms, 1,372 k-points): 2.5 min on 4 vCPUs (Intel Xeon).", "r²SCAN single point with electric field gradients on a coarser k-mesh as a check (11 atoms, 9×9×9 k-mesh): 51 s on 4 vCPUs (Intel Xeon).", "r²SCAN single point (11 atoms, 9×9×9 k-mesh): 14 s on 16 vCPUs (AMD EPYC).", "Together these used 17 vCPU-minutes."]}}